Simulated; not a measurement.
{"material": "amorphous B₀.₈Hf₀.₂O₁.₃₇N₀.₁₅ on GaN", "family": "amorphous insulators on GaN and silicon carbide", "design": {"channel": "GaN", "host": "B", "guest": "Hf", "share": 0.2, "nitrogen": 0.1}, "what": "one periodic stack of amorphous B₀.₈Hf₀.₂O₁.₃₇N₀.₁₅ and GaN(0001), with two interfaces", "formula": "Ga120Hf10B40H18N128O77", "method": "Quenched from the melt with the learned potential PET-MAD, and partly relaxed in r²SCAN with the channel's inner planes held. The barriers use this stack's line-up, HSE06 edges for the channel, and dielectric-dependent PBE0 edges for the vibrating glass. The channel is two mirrored halves, whose backs are capped with hydrogen and face each other across a gap.", "check_against_measurements": {"summary": "Barriers for holes were compared with 18 photoemission values from three groups, mostly of simple oxides on GaN. A change of insulator within one group's values was 0.63 eV off, against 1.03 eV for predicting no change, but among the metal oxides alone it was hardly better than predicting no change. Barriers for electrons failed the same check (1.6 eV off, no better than no change), and oxynitrides, the interface's own dipole and the other properties are unchecked.", "properties": {"barrier for holes": {"bar": "missed, with an error in a change of 0.63 eV, where 0.5 was allowed and predicting no change gives 1.03", "least_change_taken_as_resolved": "0.65 eV"}}, "failed": {"barrier for electrons": "an error in a change of 1.63 eV, against a bar of 0.50 and 1.60 for predicting no change"}}, "known_limit": "Against 12 measured cases on GaN and SiC, ten of this method's conduction edges were within about 0.8 eV, as often high as low. MgO's was about 3 eV too low, and that of an oxide of Al and Ti 1.5 eV too high. So a change in the barrier for electrons between insulators was no better than predicting none.", "caveats": ["By our own rule, a cell is partly crystallised if its cations' strongest Bragg peak is over half a perfect crystal's. Glassy ones have 0.15 to 0.4 of it, and some lie between.", "The hybrid's gaps of these glasses can miss those of real films by about 2 eV either way. Silica's is 9.9 eV against a measured 8.9 (Afanas'ev and Stesmans, 2000), and MgO's barriers on GaN are 2.3 eV for holes and 0.1 for electrons, against a measured 1.2 and 2.8 (Supardan and colleagues, 2019)."], "quench_ps": 13.8, "partly_crystallised": false, "strongest_bragg_peak_of_the_cations": 0.157, "barriers_ev": {"electrons": 3.543, "holes": 1.297}, "r2scan_gap_at_one_k_point_ev": 1.977, "largest_force_left_ev_angstrom": 0.096, "structure_from_learned_potential": {"lattice_angstrom": [[9.567, 5.524, 0.0], [-9.567, 5.524, 0.0], [0.0, 0.0, 46.169]], "sites_fractional": [["Ga", 0.0057, 0.5008, 0.6067], ["Ga", 0.1649, 0.8267, 0.6066], ["Ga", 0.9895, 0.9889, 0.6064], ["Ga", 0.1615, 0.3224, 0.609], ["Ga", 0.3329, 0.6705, 0.604], ["Ga", 0.322, 0.1516, 0.6071], ["Ga", 0.4927, 0.4907, 0.6038], ["Ga", 0.6607, 0.8262, 0.609], ["Ga", 0.5025, 0.0087, 0.6075], ["Ga", 0.6625, 0.3409, 0.6091], ["Ga", 0.8353, 0.6648, 0.6081], ["Ga", 0.8242, 0.16, 0.6086], ["N", 0.1646, 0.6622, 0.5909], ["N", 0.3319, 0.9921, 0.5927], ["N", 0.1582, 0.1571, 0.5934], ["N", 0.3271, 0.4964, 0.5941], ["N", 0.5034, 0.8397, 0.5937], ["N", 0.4915, 0.3222, 0.5928], ["N", 0.6624, 0.6605, 0.5943], ["N", 0.8247, 0.9958, 0.5938], ["N", 0.6676, 0.1755, 0.5943], ["N", 0.8349, 0.4979, 0.5946], ["N", 0.9992, 0.829, 0.593], ["N", 0.9955, 0.3258, 0.5956], ["Ga", 0.166, 0.6664, 0.55], ["Ga", 0.3333, 0.9986, 0.5511], ["Ga", 0.1656, 0.1653, 0.5514], ["Ga", 0.3316, 0.4991, 0.5512], ["Ga", 0.5016, 0.8354, 0.5514], ["Ga", 0.4993, 0.3307, 0.5509], ["Ga", 0.667, 0.667, 0.5515], ["Ga", 0.832, 0.9998, 0.5516], ["Ga", 0.6671, 0.1682, 0.5518], ["Ga", 0.8336, 0.4996, 0.5518], ["Ga", 0.0003, 0.8329, 0.5512], ["Ga", 0.9994, 0.3319, 0.5522], ["N", 0.0, 0.5, 0.5376], ["N", 0.1667, 0.8333, 0.5376], ["N", 0.0, 0.0, 0.5376], ["N", 0.1667, 0.3333, 0.5376], ["N", 0.3333, 0.6667, 0.5376], ["N", 0.3333, 0.1667, 0.5376], ["N", 0.5, 0.5, 0.5376], ["N", 0.6667, 0.8333, 0.5376], ["N", 0.5, 0.0, 0.5376], ["N", 0.6667, 0.3333, 0.5376], ["N", 0.8333, 0.6667, 0.5376], ["N", 0.8333, 0.1667, 0.5376], ["Ga", 0.0, 0.5, 0.4952], ["Ga", 0.1667, 0.8333, 0.4952], ["Ga", 0.0, 0.0, 0.4952], ["Ga", 0.1667, 0.3333, 0.4952], ["Ga", 0.3333, 0.6667, 0.4952], ["Ga", 0.3333, 0.1667, 0.4952], ["Ga", 0.5, 0.5, 0.4952], ["Ga", 0.6667, 0.8333, 0.4952], ["Ga", 0.5, 0.0, 0.4952], ["Ga", 0.6667, 0.3333, 0.4952], ["Ga", 0.8333, 0.6667, 0.4952], ["Ga", 0.8333, 0.1667, 0.4952], ["N", 0.1667, 0.6667, 0.4813], ["N", 0.3333, 1.0, 0.4813], ["N", 0.1667, 0.1667, 0.4813], ["N", 0.3333, 0.5, 0.4813], ["N", 0.5, 0.8333, 0.4813], ["N", 0.5, 0.3333, 0.4813], ["N", 0.6667, 0.6667, 0.4813], ["N", 0.8333, 1.0, 0.4813], ["N", 0.6667, 0.1667, 0.4813], ["N", 0.8333, 0.5, 0.4813], ["N", 0.0, 0.8333, 0.4813], ["N", 1.0, 0.3333, 0.4813], ["Ga", 0.1667, 0.6667, 0.439], ["Ga", 0.3333, 1.0, 0.439], ["Ga", 0.1667, 0.1667, 0.439], ["Ga", 0.3333, 0.5, 0.439], ["Ga", 0.5, 0.8333, 0.439], ["Ga", 0.5, 0.3333, 0.439], ["Ga", 0.6667, 0.6667, 0.439], ["Ga", 0.8333, 1.0, 0.439], ["Ga", 0.6667, 0.1667, 0.439], ["Ga", 0.8333, 0.5, 0.439], ["Ga", 0.0, 0.8333, 0.439], ["Ga", 1.0, 0.3333, 0.439], ["N", 0.0, 0.5, 0.4251], ["N", 0.1667, 0.8333, 0.4251], ["N", 0.0, 0.0, 0.4251], ["N", 0.1667, 0.3333, 0.4251], ["N", 0.3333, 0.6667, 0.4251], ["N", 0.3333, 0.1667, 0.4251], ["N", 0.5, 0.5, 0.4251], ["N", 0.6667, 0.8333, 0.4251], ["N", 0.5, 0.0, 0.4251], ["N", 0.6667, 0.3333, 0.4251], ["N", 0.8333, 0.6667, 0.4251], ["N", 0.8333, 0.1667, 0.4251], ["Ga", 0.0, 0.5, 0.3827], ["Ga", 0.1667, 0.8333, 0.3827], ["Ga", 0.0, 0.0, 0.3827], ["Ga", 0.1667, 0.3333, 0.3827], ["Ga", 0.3333, 0.6667, 0.3827], ["Ga", 0.3333, 0.1667, 0.3827], ["Ga", 0.5, 0.5, 0.3827], ["Ga", 0.6667, 0.8333, 0.3827], ["Ga", 0.5, 0.0, 0.3827], ["Ga", 0.6667, 0.3333, 0.3827], ["Ga", 0.8333, 0.6667, 0.3827], ["Ga", 0.8333, 0.1667, 0.3827], ["N", 0.1667, 0.6667, 0.3688], ["N", 0.3333, 1.0, 0.3688], ["N", 0.1667, 0.1667, 0.3688], ["N", 0.3333, 0.5, 0.3688], ["N", 0.5, 0.8333, 0.3688], ["N", 0.5, 0.3333, 0.3688], ["N", 0.6667, 0.6667, 0.3688], ["N", 0.8333, 1.0, 0.3688], ["N", 0.6667, 0.1667, 0.3688], ["N", 0.8333, 0.5, 0.3688], ["N", 0.0, 0.8333, 0.3688], ["N", 1.0, 0.3333, 0.3688], ["H", 0.3333, 1.0, 0.3467], ["H", 0.1667, 0.1667, 0.3467], ["H", 0.3333, 0.5, 0.3467], ["H", 0.5, 0.8333, 0.3467], ["H", 0.6667, 0.6667, 0.3467], ["H", 0.6667, 0.1667, 0.3467], ["H", 0.8333, 0.5, 0.3467], ["H", 0.0, 0.8333, 0.3467], ["H", 1.0, 0.3333, 0.3467], ["Ga", 0.0028, 0.508, 0.9998], ["Ga", 0.1631, 0.8245, 0.0045], ["Ga", 0.004, 0.0083, 0.9995], ["Ga", 0.1738, 0.3344, 0.0009], ["Ga", 0.3354, 0.6733, 0.0009], ["Ga", 0.3325, 0.1631, 0.0018], ["Ga", 0.5038, 0.5036, 0.0004], ["Ga", 0.6665, 0.8386, 0.9982], ["Ga", 0.4987, 0.0021, 0.9991], ["Ga", 0.6667, 0.3354, 0.0023], ["Ga", 0.8326, 0.6691, 0.9996], ["Ga", 0.8368, 0.1758, 0.9998], ["N", 0.1673, 0.6648, 0.0166], ["N", 0.329, 0.9947, 0.0141], ["N", 0.1694, 0.1683, 0.0155], ["N", 0.3357, 0.5053, 0.0134], ["N", 0.5033, 0.8401, 0.014], ["N", 0.5014, 0.3348, 0.0154], ["N", 0.6679, 0.6721, 0.0131], ["N", 0.8349, 0.0057, 0.0123], ["N", 0.6667, 0.1684, 0.0143], ["N", 0.832, 0.5002, 0.0142], ["N", 0.0004, 0.8374, 0.0127], ["N", 0.0087, 0.341, 0.0126], ["Ga", 0.1668, 0.6656, 0.0578], ["Ga", 0.3339, 0.9999, 0.0567], ["Ga", 0.167, 0.1667, 0.057], ["Ga", 0.3336, 0.5009, 0.0561], ["Ga", 0.501, 0.8348, 0.056], ["Ga", 0.5006, 0.334, 0.0569], ["Ga", 0.6666, 0.6675, 0.0557], ["Ga", 0.8329, 0.0005, 0.0554], ["Ga", 0.6666, 0.1666, 0.0563], ["Ga", 0.8332, 0.4998, 0.0564], ["Ga", 0.9994, 0.834, 0.0563], ["Ga", 0.0014, 0.3347, 0.0558], ["N", 0.0, 0.5, 0.0701], ["N", 0.1667, 0.8333, 0.0701], ["N", 0.0, 0.0, 0.0701], ["N", 0.1667, 0.3333, 0.0701], ["N", 0.3333, 0.6667, 0.0701], ["N", 0.3333, 0.1667, 0.0701], ["N", 0.5, 0.5, 0.0701], ["N", 0.6667, 0.8333, 0.0701], ["N", 0.5, 0.0, 0.0701], ["N", 0.6667, 0.3333, 0.0701], ["N", 0.8333, 0.6667, 0.0701], ["N", 0.8333, 0.1667, 0.0701], ["Ga", 0.0, 0.5, 0.1125], ["Ga", 0.1667, 0.8333, 0.1125], ["Ga", 0.0, 0.0, 0.1125], ["Ga", 0.1667, 0.3333, 0.1125], ["Ga", 0.3333, 0.6667, 0.1125], ["Ga", 0.3333, 0.1667, 0.1125], ["Ga", 0.5, 0.5, 0.1125], ["Ga", 0.6667, 0.8333, 0.1125], ["Ga", 0.5, 0.0, 0.1125], ["Ga", 0.6667, 0.3333, 0.1125], ["Ga", 0.8333, 0.6667, 0.1125], ["Ga", 0.8333, 0.1667, 0.1125], ["N", 0.1667, 0.6667, 0.1264], ["N", 0.3333, 1.0, 0.1264], ["N", 0.1667, 0.1667, 0.1264], ["N", 0.3333, 0.5, 0.1264], ["N", 0.5, 0.8333, 0.1264], ["N", 0.5, 0.3333, 0.1264], ["N", 0.6667, 0.6667, 0.1264], ["N", 0.8333, 1.0, 0.1264], ["N", 0.6667, 0.1667, 0.1264], ["N", 0.8333, 0.5, 0.1264], ["N", 0.0, 0.8333, 0.1264], ["N", 1.0, 0.3333, 0.1264], ["Ga", 0.1667, 0.6667, 0.1688], ["Ga", 0.3333, 1.0, 0.1688], ["Ga", 0.1667, 0.1667, 0.1688], ["Ga", 0.3333, 0.5, 0.1688], ["Ga", 0.5, 0.8333, 0.1688], ["Ga", 0.5, 0.3333, 0.1688], ["Ga", 0.6667, 0.6667, 0.1688], ["Ga", 0.8333, 1.0, 0.1688], ["Ga", 0.6667, 0.1667, 0.1688], ["Ga", 0.8333, 0.5, 0.1688], ["Ga", 0.0, 0.8333, 0.1688], ["Ga", 1.0, 0.3333, 0.1688], ["N", 0.0, 0.5, 0.1826], ["N", 0.1667, 0.8333, 0.1826], ["N", 0.0, 0.0, 0.1826], ["N", 0.1667, 0.3333, 0.1826], ["N", 0.3333, 0.6667, 0.1826], ["N", 0.3333, 0.1667, 0.1826], ["N", 0.5, 0.5, 0.1826], ["N", 0.6667, 0.8333, 0.1826], ["N", 0.5, 0.0, 0.1826], ["N", 0.6667, 0.3333, 0.1826], ["N", 0.8333, 0.6667, 0.1826], ["N", 0.8333, 0.1667, 0.1826], ["Ga", 0.0, 0.5, 0.225], ["Ga", 0.1667, 0.8333, 0.225], ["Ga", 0.0, 0.0, 0.225], ["Ga", 0.1667, 0.3333, 0.225], ["Ga", 0.3333, 0.6667, 0.225], ["Ga", 0.3333, 0.1667, 0.225], ["Ga", 0.5, 0.5, 0.225], ["Ga", 0.6667, 0.8333, 0.225], ["Ga", 0.5, 0.0, 0.225], ["Ga", 0.6667, 0.3333, 0.225], ["Ga", 0.8333, 0.6667, 0.225], ["Ga", 0.8333, 0.1667, 0.225], ["N", 0.1667, 0.6667, 0.2389], ["N", 0.3333, 1.0, 0.2389], ["N", 0.1667, 0.1667, 0.2389], ["N", 0.3333, 0.5, 0.2389], ["N", 0.5, 0.8333, 0.2389], ["N", 0.5, 0.3333, 0.2389], ["N", 0.6667, 0.6667, 0.2389], ["N", 0.8333, 1.0, 0.2389], ["N", 0.6667, 0.1667, 0.2389], ["N", 0.8333, 0.5, 0.2389], ["N", 0.0, 0.8333, 0.2389], ["N", 1.0, 0.3333, 0.2389], ["H", 0.3333, 1.0, 0.261], ["H", 0.1667, 0.1667, 0.261], ["H", 0.3333, 0.5, 0.261], ["H", 0.5, 0.8333, 0.261], ["H", 0.6667, 0.6667, 0.261], ["H", 0.6667, 0.1667, 0.261], ["H", 0.8333, 0.5, 0.261], ["H", 0.0, 0.8333, 0.261], ["H", 1.0, 0.3333, 0.261], ["O", 0.7634, 0.0437, 0.9371], ["O", 0.2178, 0.6868, 0.6848], ["O", 0.0175, 0.6042, 0.9657], ["O", 0.694, 0.042, 0.8761], ["B", 0.8383, 0.9396, 0.7678], ["B", 0.2935, 0.6841, 0.9394], ["B", 0.3242, 0.7355, 0.8893], ["B", 0.4662, 0.9939, 0.6697], ["O", 0.1509, 0.0674, 0.7531], ["N", 0.6457, 0.3885, 0.6508], ["O", 0.1929, 0.2688, 0.7194], ["B", 0.7264, 0.5176, 0.8685], ["Hf", 0.437, 0.709, 0.6808], ["N", 0.8259, 0.6641, 0.6488], ["O", 0.2848, 0.3543, 0.7648], ["O", 0.115, 0.4347, 0.7313], ["B", 0.8389, 0.1897, 0.7335], ["B", 0.8816, 0.4817, 0.8381], ["O", 0.2554, 0.0747, 0.8484], ["O", 0.6963, 0.8316, 0.8643], ["O", 0.025, 0.048, 0.9606], ["O", 0.8999, 0.4825, 0.809], ["O", 0.5447, 0.9395, 0.681], ["O", 0.17, 0.0301, 0.6885], ["O", 0.3006, 0.3939, 0.9024], ["B", 0.1938, 0.0793, 0.8231], ["O", 0.8399, 0.4784, 0.9312], ["O", 0.8851, 0.3751, 0.8537], ["O", 0.9295, 0.9825, 0.7906], ["O", 0.4706, 0.9347, 0.7438], ["B", 0.3638, 0.3245, 0.9595], ["O", 0.2702, 0.4879, 0.8367], ["O", 0.8733, 0.4218, 0.6766], ["O", 0.7673, 0.1352, 0.708], ["N", 0.3189, 0.6052, 0.884], ["O", 0.7293, 0.2355, 0.9199], ["Hf", 0.7574, 0.6887, 0.7228], ["N", 0.1795, 0.2975, 0.6496], ["O", 0.0266, 0.3406, 0.6803], ["Hf", 0.5391, 0.7856, 0.75], ["O", 0.375, 0.7064, 0.7218], ["O", 0.8747, 0.8898, 0.7429], ["B", 0.8743, 0.8024, 0.6597], ["O", 0.6309, 0.3163, 0.9569], ["N", 0.3452, 0.9725, 0.6836], ["O", 0.9028, 0.9155, 0.6424], ["O", 0.1017, 0.6329, 0.7456], ["B", 0.7774, 0.1699, 0.9401], ["O", 0.2982, 0.9735, 0.7561], ["N", 0.6635, 0.1899, 0.824], ["O", 0.4466, 0.0795, 0.8719], ["O", 0.1451, 0.7766, 0.6445], ["B", 0.5391, 0.086, 0.8118], ["O", 0.7869, 0.1319, 0.6493], ["O", 0.8115, 0.253, 0.7551], ["O", 0.2708, 0.5496, 0.9348], ["B", 0.9902, 0.1028, 0.8068], ["O", 0.1152, 0.4779, 0.781], ["O", 0.5006, 0.0675, 0.9619], ["O", 0.5298, 0.0882, 0.6469], ["O", 0.3518, 0.2187, 0.8899], ["O", 0.1488, 0.1576, 0.9175], ["B", 0.631, 0.6874, 0.8653], ["O", 0.8719, 0.8395, 0.6889], ["Hf", 0.7581, 0.9648, 0.6756], ["O", 0.7179, 0.9424, 0.7675], ["B", 0.3129, 0.4029, 0.6589], ["B", 0.1055, 0.5121, 0.7537], ["B", 0.5636, 0.5559, 0.7782], ["O", 0.6335, 0.8208, 0.9595], ["B", 0.0941, 0.3039, 0.7299], ["O", 0.3543, 0.506, 0.6782], ["O", 0.3292, 0.7124, 0.6427], ["O", 0.0729, 0.5232, 0.6456], ["B", 0.22, 0.0264, 0.77], ["Hf", 0.7027, 0.2359, 0.677], ["O", 0.2974, 0.7657, 0.9164], ["B", 0.264, 0.2576, 0.9026], ["Hf", 0.7013, 0.2258, 0.868], ["O", 0.0787, 0.8053, 0.7233], ["O", 0.4984, 0.4899, 0.8003], ["O", 0.6325, 0.7942, 0.7069], ["Hf", 0.2982, 0.4933, 0.7949], ["O", 0.3556, 0.8281, 0.8669], ["O", 0.1053, 0.1304, 0.8234], ["O", 0.4104, 0.6839, 0.782], ["B", 0.0075, 0.6788, 0.7372], ["B", 0.2931, 0.5129, 0.9078], ["O", 0.4364, 0.4149, 0.6428], ["N", 0.611, 0.6327, 0.7545], ["B", 0.6702, 0.9129, 0.8829], ["B", 0.4949, 0.185, 0.9579], ["B", 0.7361, 0.3491, 0.9357], ["O", 0.9679, 0.1837, 0.7355], ["O", 0.6125, 0.8469, 0.9094], ["B", 0.3026, 0.3019, 0.7402], ["O", 0.6891, 0.6151, 0.8764], ["B", 0.6673, 0.9019, 0.9358], ["B", 0.1976, 0.696, 0.655], ["O", 0.5821, 0.2428, 0.7083], ["O", 0.87, 0.6123, 0.7413], ["B", 0.4343, 0.005, 0.7624], ["O", 0.2823, 0.0882, 0.6439], ["O", 0.2291, 0.0307, 0.7992], ["N", 0.3735, 0.1992, 0.9609], ["O", 0.6895, 0.5473, 0.6912], ["B", 0.5066, 0.3617, 0.6593], ["O", 0.4153, 0.2846, 0.7341], ["O", 0.4332, 0.3024, 0.6836], ["O", 0.4616, 0.4579, 0.962], ["B", 0.2662, 0.0305, 0.6702], ["B", 0.1238, 0.1571, 0.9464], ["B", 0.0632, 0.2477, 0.6697], ["O", 0.8426, 0.569, 0.8507], ["B", 0.732, 0.5384, 0.664], ["B", 0.8972, 0.5832, 0.9523], ["O", 0.8453, 0.2506, 0.9634], ["B", 0.48, 0.2759, 0.7093], ["O", 0.6587, 0.3813, 0.877], ["O", 0.6249, 0.8036, 0.6492], ["Hf", 0.2751, 0.828, 0.7181], ["B", 0.3496, 0.1277, 0.8702], ["Hf", 0.8394, 0.2875, 0.7983], ["O", 0.8285, 0.6495, 0.9604], ["Hf", 0.0439, 0.0269, 0.7158], ["B", 0.4127, 0.9559, 0.8552], ["O", 0.3185, 0.7396, 0.966], ["O", 0.9833, 0.1139, 0.6809], ["O", 0.5155, 0.0945, 0.7826], ["O", 0.4384, 0.9696, 0.8264], ["O", 0.2156, 0.29, 0.9611], ["O", 0.5016, 0.6149, 0.8526], ["B", 0.9965, 0.4345, 0.668], ["O", 0.9475, 0.1969, 0.8073], ["B", 0.3643, 0.569, 0.8569]]}, "structure_after_r2scan": {"lattice_angstrom": [[9.567, 5.524, 0.0], [-9.567, 5.524, 0.0], [0.0, 0.0, 46.169]], "sites_fractional": [["Ga", 0.0043, 0.4998, 0.6069], ["Ga", 0.1661, 0.8297, 0.6061], ["Ga", 0.992, 0.9928, 0.6061], ["Ga", 0.164, 0.3271, 0.6096], ["Ga", 0.3335, 0.6744, 0.6047], ["Ga", 0.3256, 0.1569, 0.6071], ["Ga", 0.4952, 0.4953, 0.6039], ["Ga", 0.6629, 0.8305, 0.6091], ["Ga", 0.5055, 0.0124, 0.607], ["Ga", 0.6642, 0.3444, 0.6095], ["Ga", 0.837, 0.6678, 0.6081], ["Ga", 0.8276, 0.1646, 0.6086], ["N", 0.1647, 0.664, 0.5914], ["N", 0.3335, 0.9959, 0.5928], ["N", 0.1608, 0.1608, 0.5937], ["N", 0.3292, 0.5011, 0.5943], ["N", 0.5045, 0.8422, 0.5935], ["N", 0.4936, 0.3267, 0.5929], ["N", 0.6647, 0.6645, 0.5943], ["N", 0.8266, 0.9987, 0.5937], ["N", 0.6705, 0.1794, 0.594], ["N", 0.8358, 0.5008, 0.5944], ["N", 0.001, 0.8321, 0.5928], ["N", 0.9984, 0.3275, 0.5947], ["Ga", 0.1659, 0.6663, 0.5504], ["Ga", 0.3336, 0.9992, 0.5511], ["Ga", 0.1658, 0.166, 0.5517], ["Ga", 0.3316, 0.4996, 0.5514], ["Ga", 0.5018, 0.8357, 0.5515], ["Ga", 0.4996, 0.3312, 0.5511], ["Ga", 0.6673, 0.6676, 0.5517], ["Ga", 0.8319, 0.0002, 0.5517], ["Ga", 0.6679, 0.1691, 0.5518], ["Ga", 0.8336, 0.4998, 0.552], ["Ga", 0.0003, 0.8331, 0.5511], ["Ga", 0.9997, 0.3319, 0.5522], ["N", 0.0, 0.5, 0.5376], ["N", 0.1667, 0.8333, 0.5376], ["N", 0.0, 0.0, 0.5376], ["N", 0.1667, 0.3333, 0.5376], ["N", 0.3333, 0.6667, 0.5376], ["N", 0.3333, 0.1667, 0.5376], ["N", 0.5, 0.5, 0.5376], ["N", 0.6667, 0.8333, 0.5376], ["N", 0.5, 0.0, 0.5376], ["N", 0.6667, 0.3333, 0.5376], ["N", 0.8333, 0.6667, 0.5376], ["N", 0.8333, 0.1667, 0.5376], ["Ga", 0.0, 0.5, 0.4952], ["Ga", 0.1667, 0.8333, 0.4952], ["Ga", 0.0, 0.0, 0.4952], ["Ga", 0.1667, 0.3333, 0.4952], ["Ga", 0.3333, 0.6667, 0.4952], ["Ga", 0.3333, 0.1667, 0.4952], ["Ga", 0.5, 0.5, 0.4952], ["Ga", 0.6667, 0.8333, 0.4952], ["Ga", 0.5, 0.0, 0.4952], ["Ga", 0.6667, 0.3333, 0.4952], ["Ga", 0.8333, 0.6667, 0.4952], ["Ga", 0.8333, 0.1667, 0.4952], ["N", 0.1667, 0.6667, 0.4813], ["N", 0.3333, 1.0, 0.4813], ["N", 0.1667, 0.1667, 0.4813], ["N", 0.3333, 0.5, 0.4813], ["N", 0.5, 0.8333, 0.4813], ["N", 0.5, 0.3333, 0.4813], ["N", 0.6667, 0.6667, 0.4813], ["N", 0.8333, 1.0, 0.4813], ["N", 0.6667, 0.1667, 0.4813], ["N", 0.8333, 0.5, 0.4813], ["N", 0.0, 0.8333, 0.4813], ["N", 1.0, 0.3333, 0.4813], ["Ga", 0.1667, 0.6667, 0.439], ["Ga", 0.3333, 1.0, 0.439], ["Ga", 0.1667, 0.1667, 0.439], ["Ga", 0.3333, 0.5, 0.439], ["Ga", 0.5, 0.8333, 0.439], ["Ga", 0.5, 0.3333, 0.439], ["Ga", 0.6667, 0.6667, 0.439], ["Ga", 0.8333, 1.0, 0.439], ["Ga", 0.6667, 0.1667, 0.439], ["Ga", 0.8333, 0.5, 0.439], ["Ga", 0.0, 0.8333, 0.439], ["Ga", 1.0, 0.3333, 0.439], ["N", 0.0, 0.5, 0.4251], ["N", 0.1667, 0.8333, 0.4251], ["N", 0.0, 0.0, 0.4251], ["N", 0.1667, 0.3333, 0.4251], ["N", 0.3333, 0.6667, 0.4251], ["N", 0.3333, 0.1667, 0.4251], ["N", 0.5, 0.5, 0.4251], ["N", 0.6667, 0.8333, 0.4251], ["N", 0.5, 0.0, 0.4251], ["N", 0.6667, 0.3333, 0.4251], ["N", 0.8333, 0.6667, 0.4251], ["N", 0.8333, 0.1667, 0.4251], ["Ga", 0.0, 0.5, 0.3827], ["Ga", 0.1667, 0.8333, 0.3827], ["Ga", 0.0, 0.0, 0.3827], ["Ga", 0.1667, 0.3333, 0.3827], ["Ga", 0.3333, 0.6667, 0.3827], ["Ga", 0.3333, 0.1667, 0.3827], ["Ga", 0.5, 0.5, 0.3827], ["Ga", 0.6667, 0.8333, 0.3827], ["Ga", 0.5, 0.0, 0.3827], ["Ga", 0.6667, 0.3333, 0.3827], ["Ga", 0.8333, 0.6667, 0.3827], ["Ga", 0.8333, 0.1667, 0.3827], ["N", 0.1667, 0.6667, 0.3688], ["N", 0.3333, 1.0, 0.3688], ["N", 0.1667, 0.1667, 0.3688], ["N", 0.3333, 0.5, 0.3688], ["N", 0.5, 0.8333, 0.3688], ["N", 0.5, 0.3333, 0.3688], ["N", 0.6667, 0.6667, 0.3688], ["N", 0.8333, 1.0, 0.3688], ["N", 0.6667, 0.1667, 0.3688], ["N", 0.8333, 0.5, 0.3688], ["N", 0.0, 0.8333, 0.3688], ["N", 1.0, 0.3333, 0.3688], ["H", 0.3333, 1.0, 0.3467], ["H", 0.1667, 0.1667, 0.3467], ["H", 0.3333, 0.5, 0.3467], ["H", 0.5, 0.8333, 0.3467], ["H", 0.6667, 0.6667, 0.3467], ["H", 0.6667, 0.1667, 0.3467], ["H", 0.8333, 0.5, 0.3467], ["H", 0.0, 0.8333, 0.3467], ["H", 1.0, 0.3333, 0.3467], ["Ga", 0.0039, 0.507, 0.0005], ["Ga", 0.1623, 0.8174, 0.0014], ["Ga", 0.0039, 0.0058, 0.9996], ["Ga", 0.1742, 0.3333, 0.0007], ["Ga", 0.336, 0.6734, 0.0009], ["Ga", 0.3317, 0.1603, 0.0015], ["Ga", 0.504, 0.5021, 0.0002], ["Ga", 0.6661, 0.8355, 0.9994], ["Ga", 0.4978, 0.9998, 0.9991], ["Ga", 0.6665, 0.3336, 0.0023], ["Ga", 0.8321, 0.6676, 0.9994], ["Ga", 0.837, 0.1728, 0.0008], ["N", 0.1679, 0.6627, 0.017], ["N", 0.3268, 0.991, 0.0136], ["N", 0.1698, 0.1671, 0.0155], ["N", 0.3361, 0.5048, 0.0132], ["N", 0.5033, 0.8392, 0.0144], ["N", 0.5009, 0.3328, 0.0154], ["N", 0.6679, 0.669, 0.0136], ["N", 0.8352, 0.003, 0.0129], ["N", 0.6668, 0.1668, 0.0145], ["N", 0.8322, 0.4987, 0.0143], ["N", 0.0019, 0.8351, 0.0123], ["N", 0.0091, 0.3396, 0.013], ["Ga", 0.167, 0.6662, 0.0578], ["Ga", 0.3328, 0.9986, 0.0562], ["Ga", 0.1671, 0.1666, 0.0569], ["Ga", 0.3336, 0.501, 0.0559], ["Ga", 0.5007, 0.8348, 0.0562], ["Ga", 0.5004, 0.3337, 0.0568], ["Ga", 0.6667, 0.6669, 0.0559], ["Ga", 0.8332, 0.0001, 0.0557], ["Ga", 0.6662, 0.1663, 0.0564], ["Ga", 0.833, 0.4997, 0.0564], ["Ga", 0.0004, 0.8338, 0.0556], ["Ga", 0.0019, 0.3349, 0.0559], ["N", 0.0, 0.5, 0.0701], ["N", 0.1667, 0.8333, 0.0701], ["N", 0.0, 0.0, 0.0701], ["N", 0.1667, 0.3333, 0.0701], ["N", 0.3333, 0.6667, 0.0701], ["N", 0.3333, 0.1667, 0.0701], ["N", 0.5, 0.5, 0.0701], ["N", 0.6667, 0.8333, 0.0701], ["N", 0.5, 0.0, 0.0701], ["N", 0.6667, 0.3333, 0.0701], ["N", 0.8333, 0.6667, 0.0701], ["N", 0.8333, 0.1667, 0.0701], ["Ga", 0.0, 0.5, 0.1125], ["Ga", 0.1667, 0.8333, 0.1125], ["Ga", 0.0, 0.0, 0.1125], ["Ga", 0.1667, 0.3333, 0.1125], ["Ga", 0.3333, 0.6667, 0.1125], ["Ga", 0.3333, 0.1667, 0.1125], ["Ga", 0.5, 0.5, 0.1125], ["Ga", 0.6667, 0.8333, 0.1125], ["Ga", 0.5, 0.0, 0.1125], ["Ga", 0.6667, 0.3333, 0.1125], ["Ga", 0.8333, 0.6667, 0.1125], ["Ga", 0.8333, 0.1667, 0.1125], ["N", 0.1667, 0.6667, 0.1264], ["N", 0.3333, 1.0, 0.1264], ["N", 0.1667, 0.1667, 0.1264], ["N", 0.3333, 0.5, 0.1264], ["N", 0.5, 0.8333, 0.1264], ["N", 0.5, 0.3333, 0.1264], ["N", 0.6667, 0.6667, 0.1264], ["N", 0.8333, 1.0, 0.1264], ["N", 0.6667, 0.1667, 0.1264], ["N", 0.8333, 0.5, 0.1264], ["N", 0.0, 0.8333, 0.1264], ["N", 1.0, 0.3333, 0.1264], ["Ga", 0.1667, 0.6667, 0.1688], ["Ga", 0.3333, 1.0, 0.1688], ["Ga", 0.1667, 0.1667, 0.1688], ["Ga", 0.3333, 0.5, 0.1688], ["Ga", 0.5, 0.8333, 0.1688], ["Ga", 0.5, 0.3333, 0.1688], ["Ga", 0.6667, 0.6667, 0.1688], ["Ga", 0.8333, 1.0, 0.1688], ["Ga", 0.6667, 0.1667, 0.1688], ["Ga", 0.8333, 0.5, 0.1688], ["Ga", 0.0, 0.8333, 0.1688], ["Ga", 1.0, 0.3333, 0.1688], ["N", 0.0, 0.5, 0.1826], ["N", 0.1667, 0.8333, 0.1826], ["N", 0.0, 0.0, 0.1826], ["N", 0.1667, 0.3333, 0.1826], ["N", 0.3333, 0.6667, 0.1826], ["N", 0.3333, 0.1667, 0.1826], ["N", 0.5, 0.5, 0.1826], ["N", 0.6667, 0.8333, 0.1826], ["N", 0.5, 0.0, 0.1826], ["N", 0.6667, 0.3333, 0.1826], ["N", 0.8333, 0.6667, 0.1826], ["N", 0.8333, 0.1667, 0.1826], ["Ga", 0.0, 0.5, 0.225], ["Ga", 0.1667, 0.8333, 0.225], ["Ga", 0.0, 0.0, 0.225], ["Ga", 0.1667, 0.3333, 0.225], ["Ga", 0.3333, 0.6667, 0.225], ["Ga", 0.3333, 0.1667, 0.225], ["Ga", 0.5, 0.5, 0.225], ["Ga", 0.6667, 0.8333, 0.225], ["Ga", 0.5, 0.0, 0.225], ["Ga", 0.6667, 0.3333, 0.225], ["Ga", 0.8333, 0.6667, 0.225], ["Ga", 0.8333, 0.1667, 0.225], ["N", 0.1667, 0.6667, 0.2389], ["N", 0.3333, 1.0, 0.2389], ["N", 0.1667, 0.1667, 0.2389], ["N", 0.3333, 0.5, 0.2389], ["N", 0.5, 0.8333, 0.2389], ["N", 0.5, 0.3333, 0.2389], ["N", 0.6667, 0.6667, 0.2389], ["N", 0.8333, 1.0, 0.2389], ["N", 0.6667, 0.1667, 0.2389], ["N", 0.8333, 0.5, 0.2389], ["N", 0.0, 0.8333, 0.2389], ["N", 1.0, 0.3333, 0.2389], ["H", 0.3333, 1.0, 0.261], ["H", 0.1667, 0.1667, 0.261], ["H", 0.3333, 0.5, 0.261], ["H", 0.5, 0.8333, 0.261], ["H", 0.6667, 0.6667, 0.261], ["H", 0.6667, 0.1667, 0.261], ["H", 0.8333, 0.5, 0.261], ["H", 0.0, 0.8333, 0.261], ["H", 1.0, 0.3333, 0.261], ["O", 0.7456, 0.0276, 0.9403], ["O", 0.2402, 0.7181, 0.6857], ["O", 0.0231, 0.616, 0.9674], ["O", 0.6871, 0.0196, 0.8787], ["B", 0.8519, 0.9555, 0.7676], ["B", 0.2949, 0.6909, 0.9405], ["B", 0.3203, 0.7283, 0.8898], ["B", 0.476, 0.0065, 0.6689], ["O", 0.1672, 0.0959, 0.7561], ["N", 0.6529, 0.3998, 0.6509], ["O", 0.2081, 0.2998, 0.7224], ["B", 0.7464, 0.5065, 0.8696], ["Hf", 0.452, 0.7276, 0.6822], ["N", 0.8375, 0.6741, 0.6488], ["O", 0.3147, 0.3995, 0.7664], ["O", 0.114, 0.4539, 0.7346], ["B", 0.8476, 0.1993, 0.733], ["B", 0.8912, 0.4448, 0.8411], ["O", 0.2402, 0.0595, 0.852], ["O", 0.6817, 0.8053, 0.8655], ["O", 0.0223, 0.0449, 0.9608], ["O", 0.907, 0.4332, 0.8119], ["O", 0.5541, 0.9537, 0.6809], ["O", 0.2052, 0.0755, 0.6912], ["O", 0.3021, 0.3924, 0.9071], ["B", 0.1941, 0.0825, 0.8262], ["O", 0.8505, 0.4719, 0.9335], ["O", 0.8933, 0.349, 0.8604], ["O", 0.9333, 0.9754, 0.7913], ["O", 0.4926, 0.9684, 0.7431], ["B", 0.3635, 0.323, 0.9592], ["O", 0.2931, 0.5088, 0.8374], ["O", 0.8757, 0.4206, 0.6798], ["O", 0.7761, 0.1404, 0.7074], ["N", 0.3231, 0.6014, 0.8866], ["O", 0.7276, 0.2271, 0.9223], ["Hf", 0.7702, 0.7062, 0.7222], ["N", 0.1895, 0.3142, 0.6502], ["O", 0.0422, 0.354, 0.6835], ["Hf", 0.5624, 0.8166, 0.7504], ["O", 0.3923, 0.7312, 0.7236], ["O", 0.8862, 0.9107, 0.742], ["B", 0.8875, 0.813, 0.6598], ["O", 0.6336, 0.3169, 0.9576], ["N", 0.3608, 0.9943, 0.6837], ["O", 0.9145, 0.9268, 0.6427], ["O", 0.1265, 0.6714, 0.7442], ["B", 0.7719, 0.1584, 0.9421], ["O", 0.326, 0.0138, 0.758], ["N", 0.6566, 0.1773, 0.8297], ["O", 0.4309, 0.0623, 0.8751], ["O", 0.1577, 0.7937, 0.6449], ["B", 0.5343, 0.0822, 0.8159], ["O", 0.8002, 0.1446, 0.6492], ["O", 0.8101, 0.2586, 0.7534], ["O", 0.2777, 0.5575, 0.9378], ["B", 0.9858, 0.0925, 0.8085], ["O", 0.1667, 0.5466, 0.7817], ["O", 0.5035, 0.0687, 0.9622], ["O", 0.5379, 0.0948, 0.6454], ["O", 0.3525, 0.2208, 0.8901], ["O", 0.1481, 0.1529, 0.9178], ["B", 0.6364, 0.6632, 0.8687], ["O", 0.8898, 0.8521, 0.6888], ["Hf", 0.7763, 0.9803, 0.6754], ["O", 0.7422, 0.9785, 0.7671], ["B", 0.323, 0.4208, 0.6592], ["B", 0.1325, 0.5527, 0.7546], ["B", 0.5919, 0.5949, 0.7796], ["O", 0.625, 0.803, 0.9615], ["B", 0.1025, 0.3277, 0.7316], ["O", 0.3641, 0.5246, 0.6784], ["O", 0.3422, 0.7318, 0.643], ["O", 0.0579, 0.5036, 0.6446], ["B", 0.2449, 0.0632, 0.7725], ["Hf", 0.7046, 0.242, 0.679], ["O", 0.2963, 0.7658, 0.9167], ["B", 0.2655, 0.2567, 0.9039], ["Hf", 0.7052, 0.2102, 0.8724], ["O", 0.1032, 0.8479, 0.7245], ["O", 0.534, 0.5373, 0.8029], ["O", 0.6479, 0.8121, 0.7064], ["Hf", 0.3337, 0.5402, 0.7962], ["O", 0.3469, 0.8141, 0.8663], ["O", 0.0933, 0.1175, 0.8269], ["O", 0.454, 0.7346, 0.7851], ["B", 0.0312, 0.7171, 0.7371], ["B", 0.2994, 0.5144, 0.9111], ["O", 0.447, 0.4328, 0.6432], ["N", 0.6285, 0.6615, 0.7544], ["B", 0.6632, 0.8897, 0.8845], ["B", 0.4963, 0.1849, 0.958], ["B", 0.7398, 0.3454, 0.937], ["O", 0.9792, 0.2022, 0.7358], ["O", 0.6121, 0.8256, 0.9115], ["B", 0.3225, 0.3401, 0.7419], ["O", 0.7259, 0.6178, 0.8756], ["B", 0.6587, 0.8843, 0.9377], ["B", 0.2321, 0.7418, 0.6568], ["O", 0.5901, 0.2619, 0.7098], ["O", 0.8937, 0.6451, 0.7408], ["B", 0.458, 0.0335, 0.7634], ["O", 0.3005, 0.1134, 0.6448], ["O", 0.2583, 0.0713, 0.8017], ["N", 0.3742, 0.1978, 0.9607], ["O", 0.7028, 0.5611, 0.6915], ["B", 0.5163, 0.3786, 0.6599], ["O", 0.4323, 0.3176, 0.7354], ["O", 0.4465, 0.3278, 0.6849], ["O", 0.4611, 0.4559, 0.9622], ["B", 0.2879, 0.0611, 0.6716], ["B", 0.1222, 0.1537, 0.9466], ["B", 0.0766, 0.2625, 0.6713], ["O", 0.8562, 0.5411, 0.8506], ["B", 0.743, 0.5492, 0.6642], ["B", 0.8998, 0.5829, 0.9531], ["O", 0.8493, 0.2426, 0.9642], ["B", 0.4926, 0.3018, 0.7108], ["O", 0.6719, 0.3745, 0.8808], ["O", 0.6367, 0.8177, 0.6493], ["Hf", 0.2979, 0.8589, 0.7198], ["B", 0.3403, 0.1164, 0.8726], ["Hf", 0.8073, 0.2441, 0.7972], ["O", 0.8237, 0.6425, 0.9603], ["Hf", 0.0657, 0.0474, 0.7179], ["B", 0.3982, 0.9454, 0.8566], ["O", 0.3153, 0.7494, 0.9671], ["O", 0.9988, 0.1266, 0.6818], ["O", 0.542, 0.1043, 0.7857], ["O", 0.4217, 0.9676, 0.8276], ["O", 0.2142, 0.2862, 0.9614], ["O", 0.5006, 0.5682, 0.8626], ["B", 0.9969, 0.4329, 0.6689], ["O", 0.9379, 0.1827, 0.8075], ["B", 0.3743, 0.5613, 0.8609]]}, "definitions": "The barrier for holes is the channel's valence edge less the insulator's, and that for electrons is the insulator's conduction edge less the channel's. By our own rule, the glass's valence edge passes over one filled level for every 20 anions, which in oxides usually puts it 0.2 to 0.7 eV under the highest, and with nitrogen can put it further. Its conduction edge passes over up to as many empty levels that are spread over fewer than ten atoms.", "run_times": ["r²SCAN and HSE06 on the channel's crystal (4 atoms): 11 s on 16 vCPUs (Intel Xeon).", "melt, quench and vibrations of the glass with PET-MAD, 6 runs (126 atoms): 2,631 to 3,437 s each on 4 vCPUs (AMD EPYC).", "r²SCAN relaxation of the glass in the DFT code, 6 runs (126 atoms): 269 to 983 s each on 16 vCPUs (AMD EPYC, Intel Xeon).", "levels of the glass in the DFT code, once with HSE06 and twice with dielectric-dependent PBE0, 6 runs (126 atoms): 377 to 813 s each on 16 vCPUs (AMD EPYC, Intel Xeon).", "melt and quench of the insulator on the channel with PET-MAD, 10 runs (303 atoms): 735 to 3,627 s each on 16 vCPUs (AMD EPYC, Intel Xeon).", "r²SCAN relaxation of the stack in the DFT code, 10 runs (393 atoms): 541 to 1,406 s each on 16 vCPUs (AMD EPYC, Intel Xeon)."]}